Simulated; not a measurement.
{"material": "Fd-3m NdPt₂(100) on Fm-3m ThGe(100)", "family": "joints between two conductors", "design": {"substrate": "ThGe", "film": "NdPt2", "fit": 1}, "method": "One abrupt interface between two stoichiometric slabs in vacuum, at 0 K, with the film strained to the substrate. Indices are on the axes of each space group's standard setting. Each crystal was relaxed beforehand in r²SCAN+rVV10 in VASP. The learned potential PET-MAD ranked its faces and endings, and with D3 chose the arrangement, and but for magnetic metals and some other magnets set the film's thinning and inner displacements and each slab's far face, which DFT holds as they are. r²SCAN+rVV10 in our DFT code (PAW, 480 eV, dipole correction) relaxed up to 6 Å on each side of the interface, and the same atoms of each slab alone, for up to three pairs of endings. The values are those of the pair with the highest work of separation less the cost of its two cuts, which is the potential's less what the bare slabs gain in DFT.", "check_against_measurements": {"summary": "The works were compared with published values for 30 pairs. The 6 pairs of solid elements, whose values rest on estimated surface energies, were 0.27 J/m² off (root mean square), but the 24 of a metal on a carbide, nitride or boride, mostly measured as liquid drops and then raised by 28% (the median by which the solid metals' calculated surface energies exceed their liquids' measured surface tensions), were 1.3 J/m² too high on average, and their differences hardly beat predicting none (1.15 against 1.26 J/m²). The work functions of 41 faces, nearly all of elements, were 0.31 eV off, and 0.11 eV too low on average. Works between other compounds, and the distance, are unchecked. About a fifth of the library was added after this comparison: most of its magnets, ordered alloys and semimetals, every crystal of over 24 atoms, and those with Pr, Nd or a noble gas.", "properties": {"work of separation": {"bar": "missed, with an error in a change of 1.18 J/m², against a bar of 0.45 and 1.44 for predicting no change", "least_change_taken_as_resolved": "1.45 J/m²"}, "contact potential": {"bar": "missed, with an error in a change of 0.41 eV, against a bar of 0.30 and 0.82 for predicting no change", "least_change_taken_as_resolved": "0.45 eV"}}}, "warnings": ["The 4f electrons of Nd are held in the core, as for a trivalent atom, by pslibrary's PAW files with an added f projector that was set by agreement with VASP.", "Nothing tests how far the two crystals would react in time, or whether this interface could be grown. Other faces, endings or oxygen contents can give very different values."], "substrate": {"formula": "ThGe", "space_group": "Fm-3m", "lattice_lengths_A": [6.074, 6.074, 6.074], "face": "(100)", "cells_in_the_ending": 1, "outer_planes_before_relaxing": "ThGe, ThGe at 3.0 Å", "on_the_relaxed_bare_face": "each element's outermost atom lies at a depth of 0.0 Å for Ge and 0.1 Å for Th", "bare_work_function_eV": 3.88}, "film": {"formula": "NdPt2", "space_group": "Fd-3m", "lattice_lengths_A": [7.74, 7.74, 7.74], "face": "(100)", "cells_in_the_ending": 1, "outer_planes_before_relaxing": "Pt₂, Nd at 1.0 Å, Pt₂ at 1.9 Å, Nd at 2.9 Å", "on_the_relaxed_bare_face": "each element's outermost atom lies at a depth of 0.0 Å for Pt and 0.5 Å for Nd", "note": "The lattice lengths are the unstrained crystal's, and the bare levels the strained film's.", "bare_work_function_eV": 4.32}, "fit": "5 cells of NdPt₂(100) on 8 of ThGe(100), with [031] along [001], in 147.6 Å² and 154 atoms; the film is strained by −0.7% and −0.7% in the plane and +1.1% along its normal", "values": {"work_of_separation_J_per_m2": 2.5, "shortest_distance_across_A": 2.53, "contact_potential_eV": 0.45}, "standard_errors": {}, "definitions": {"work_of_separation_J_per_m2": "The energy to part the interface into two relaxed slabs, with the film still strained.", "shortest_distance_across_A": "The shortest distance between an atom of the substrate and one of the film.", "contact_potential_eV": "The film's work function less the substrate's, on the bare faces that join."}, "search": ["the learned potential PET-MAD, with D3's dispersion, relaxed 30 placings of 3 pairs of endings, and has a work of separation of 2.49 J/m² for this one", "ThGe ends, before relaxing and in one cell of its face, in ThGe, ThGe at 3.0 Å", "NdPt₂ ends, before relaxing and in one cell of its face, in Pt₂, Nd at 1.0 Å, Pt₂ at 1.9 Å, Nd at 2.9 Å", "the potential has no spin, and was given La in place of Nd"], "other_endings": ["in the same DFT with NdPt₂ ending in Pt, Nd at 1.0 Å, Pt₂ at 1.9 Å, Nd at 2.9 Å (the cut goes through a plane of Pt₂, and leaves it partly filled, with Pt), which ranks 0.46 J/m² behind: contact potential −0.19 eV and work of separation 2.08 J/m², with a bare work function of 3.69 eV for NdPt₂ and Pt–Ge nearest across (its joined cell's furthest atom, of Pt, moved 1.60 Å; less sure, for a rearranged joined cell and a rearranged bare slab)", "in the same DFT with NdPt₂ ending in Nd, Pt₂ at 1.0 Å, Nd at 1.9 Å, Pt₂ at 2.9 Å, which ranks 0.51 J/m² behind: contact potential −0.58 eV and work of separation 1.91 J/m², with a bare work function of 3.30 eV for NdPt₂ and Pt–Ge nearest across (its joined cell's furthest atom, of Nd, moved 2.89 Å; less sure, for a rearranged joined cell, a rearranged bare slab and the start of a reaction or of mixing)"], "bonding": "shortest distance across 2.53 Å (Pt–Ge, the film's atom first); contacts within 1.17 times their covalent radii and 0.7 Å of both atoms' shortest: Pt–Ge 5.4 per nm² at 2.53–2.62 Å, Pt–Th 6.8 per nm² at 2.71–3.05 Å, Nd–Ge 2.7 per nm² at 2.99–3.72 Å, Nd–Th 2.7 per nm² at 3.46–3.50 Å", "structure": {"cell_A": [[8.59, 8.59, 0.0], [-8.59, 8.59, 0.0], [0.0, 0.0, 35.84]], "symbols": "Th Ge Th Ge Th Ge Th Ge Th Ge Th Ge Th Ge Th Ge Th Ge Th Ge Th Ge Th Ge Th Ge Th Ge Th Ge Th Ge Th Ge Th Ge Th Ge Th Ge Th Ge Th Ge Th Ge Th Ge Th Ge Th Ge Th Ge Th Ge Th Ge Th Ge Th Ge Th Ge Nd Pt Pt Nd Pt Pt Nd Pt Pt Nd Pt Pt Nd Pt Pt Nd Pt Pt Nd Pt Pt Nd Pt Pt Nd Pt Pt Nd Pt Pt Nd Pt Pt Nd Pt Pt Nd Pt Pt Nd Pt Pt Nd Pt Pt Nd Pt Pt Nd Pt Pt Nd Pt Pt Nd Pt Pt Nd Pt Pt Nd Pt Pt Nd Pt Pt Nd Pt Pt Nd Pt Pt Nd Pt Pt Nd Pt Pt Nd Pt Pt Nd Pt Pt Nd Pt Pt Nd Pt Pt", "substrate_atoms": 64, "positions_from_the_learned_potential_A": [[-2.14, 6.44, 6.96], [-4.29, 4.29, 6.79], [-4.29, 4.3, 9.91], [-2.15, 6.45, 9.89], [-2.14, 6.41, 12.9], [4.3, 12.86, 12.94], [4.18, 12.83, 15.92], [-2.15, 6.28, 16.07], [-2.14, 10.74, 6.96], [-4.29, 8.59, 6.79], [-4.29, 8.59, 9.91], [-2.15, 10.74, 9.89], [-2.15, 10.74, 12.91], [-4.26, 8.59, 12.91], [-4.27, 8.51, 15.89], [-2.16, 10.75, 16.38], [-6.44, 10.74, 6.96], [-8.58, 8.59, 6.79], [0.0, 0.0, 9.91], [2.15, 2.15, 9.89], [-6.41, 10.72, 12.88], [-0.0, 0.02, 12.93], [-8.48, 8.61, 15.9], [-6.26, 10.76, 16.0], [2.15, 6.44, 6.96], [0.01, 4.29, 6.79], [0.0, 4.3, 9.91], [2.15, 6.45, 9.89], [2.15, 6.45, 12.89], [0.03, 4.27, 12.94], [0.16, 4.24, 15.86], [2.17, 6.46, 15.98], [2.15, 10.74, 6.96], [0.01, 8.59, 6.79], [0.0, 8.59, 9.91], [2.15, 10.74, 9.89], [2.12, 10.76, 12.89], [-0.02, 8.59, 12.87], [-0.1, 8.49, 15.77], [1.96, 10.69, 16.0], [-6.44, 6.44, 6.96], [0.01, 12.88, 6.79], [0.0, 12.89, 9.91], [-6.44, 6.45, 9.89], [-6.44, 6.44, 12.85], [-0.03, 12.9, 12.91], [-0.03, 12.94, 15.9], [2.15, 15.02, 15.78], [-2.14, 15.03, 6.96], [-4.29, 12.88, 6.79], [4.3, 4.3, 9.91], [6.44, 6.45, 9.89], [6.44, 6.47, 12.9], [-4.28, 12.9, 12.85], [-4.2, 12.97, 15.74], [6.44, 6.58, 16.07], [-2.14, 2.15, 6.96], [4.3, 8.59, 6.79], [4.3, 8.59, 9.91], [-2.15, 2.15, 9.89], [-2.14, 2.15, 12.92], [4.28, 8.63, 12.94], [4.17, 8.67, 15.86], [-2.12, 2.16, 16.04], [-5.57, 8.96, 29.05], [0.0, 17.08, 28.07], [0.9, 2.56, 28.08], [-4.71, 11.54, 27.1], [-6.85, 9.39, 26.16], [-4.29, 8.54, 26.16], [1.31, 3.82, 25.12], [-5.13, 10.25, 24.15], [-5.99, 7.68, 24.15], [0.4, 1.27, 23.13], [-3.44, 11.06, 22.2], [2.61, 3.38, 22.14], [-5.65, 8.97, 21.19], [0.05, 17.13, 20.12], [0.84, 2.55, 20.22], [-4.75, 11.55, 18.86], [-6.87, 9.52, 18.13], [-4.38, 8.6, 18.61], [-0.42, 7.24, 29.05], [-3.43, 6.77, 28.07], [-2.54, 9.43, 28.08], [0.44, 9.82, 27.1], [-1.69, 7.67, 26.16], [0.87, 6.82, 26.16], [-2.13, 10.69, 25.12], [0.02, 8.54, 24.15], [-0.84, 5.96, 24.15], [-2.96, 8.09, 23.12], [1.73, 9.4, 22.14], [-0.8, 10.31, 22.19], [-0.36, 7.24, 21.06], [-3.35, 6.8, 20.31], [-2.42, 9.36, 20.29], [0.48, 9.83, 18.89], [-1.8, 7.81, 18.12], [0.86, 6.8, 18.14], [1.3, 12.4, 29.05], [-1.72, 11.93, 28.07], [-0.82, 14.59, 28.08], [2.16, 14.98, 27.1], [0.03, 12.82, 26.16], [2.58, 11.98, 26.16], [-0.41, 15.84, 25.12], [1.74, 13.69, 24.15], [0.88, 11.11, 24.15], [-1.3, 13.28, 23.12], [-5.13, 5.92, 22.18], [0.89, 15.44, 22.16], [1.39, 12.41, 21.2], [-1.83, 12.01, 20.29], [-0.92, 14.58, 20.3], [2.17, 14.99, 18.82], [0.14, 12.78, 18.62], [2.62, 11.87, 18.14], [6.46, 10.68, 29.05], [3.44, 10.21, 28.07], [-4.26, 4.28, 28.08], [-1.28, 4.67, 27.1], [5.18, 11.11, 26.16], [-0.85, 1.67, 26.16], [-3.85, 5.54, 25.12], [-1.7, 3.38, 24.15], [6.03, 9.4, 24.15], [3.94, 11.51, 23.13], [0.03, 4.27, 22.16], [-2.56, 5.02, 22.15], [6.46, 10.69, 21.01], [3.5, 10.22, 20.22], [4.29, 12.83, 20.13], [-1.57, 4.84, 18.84], [5.09, 10.91, 18.14], [-0.77, 1.86, 18.15], [4.74, 5.52, 29.05], [1.72, 5.05, 28.07], [2.62, 7.71, 28.08], [5.6, 8.1, 27.1], [3.46, 5.95, 26.16], [-2.57, 13.69, 26.16], [3.03, 8.97, 25.12], [5.17, 6.82, 24.15], [-4.28, 12.83, 24.15], [2.17, 6.39, 23.1], [6.9, 7.76, 22.16], [4.31, 8.5, 22.16], [4.7, 5.53, 21.06], [1.74, 5.09, 20.17], [2.59, 7.69, 20.17], [5.87, 7.95, 18.86], [3.47, 5.98, 18.14], [-2.44, 13.55, 18.09]], "relaxed_positions_A": [[-2.14, 6.44, 6.96], [-4.29, 4.29, 6.79], [-4.29, 4.3, 9.91], [-2.15, 6.45, 9.89], [-2.13, 6.41, 12.94], [4.29, 12.87, 12.93], [4.19, 12.82, 15.94], [-2.15, 6.23, 16.08], [-2.14, 10.74, 6.96], [-4.29, 8.59, 6.79], [-4.29, 8.59, 9.91], [-2.15, 10.74, 9.89], [-2.14, 10.74, 12.93], [-4.27, 8.58, 12.9], [-4.24, 8.5, 15.88], [-2.14, 10.73, 16.34], [-6.44, 10.74, 6.96], [-8.58, 8.59, 6.79], [0.0, 0.0, 9.91], [2.15, 2.15, 9.89], [-6.42, 10.72, 12.94], [0.01, 0.01, 12.93], [-8.48, 8.62, 15.93], [-6.21, 10.8, 16.02], [2.15, 6.44, 6.96], [0.01, 4.29, 6.79], [0.0, 4.3, 9.91], [2.15, 6.45, 9.89], [2.15, 6.44, 12.91], [0.03, 4.27, 12.96], [0.16, 4.22, 15.93], [2.17, 6.45, 15.91], [2.15, 10.74, 6.96], [0.01, 8.59, 6.79], [0.0, 8.59, 9.91], [2.15, 10.74, 9.89], [2.13, 10.75, 12.94], [-0.01, 8.58, 12.85], [-0.11, 8.45, 15.77], [1.92, 10.65, 16.02], [-6.44, 6.44, 6.96], [0.01, 12.88, 6.79], [0.0, 12.89, 9.91], [-6.44, 6.45, 9.89], [-6.44, 6.44, 12.89], [-0.02, 12.89, 12.9], [-0.04, 12.95, 15.88], [2.15, 15.02, 15.87], [-2.14, 15.03, 6.96], [-4.29, 12.88, 6.79], [4.3, 4.3, 9.91], [6.44, 6.45, 9.89], [6.44, 6.47, 12.94], [-4.27, 12.89, 12.85], [-4.17, 13.0, 15.77], [6.46, 6.62, 16.09], [-2.14, 2.15, 6.96], [4.3, 8.59, 6.79], [4.3, 8.59, 9.91], [-2.15, 2.15, 9.89], [-2.14, 2.15, 12.97], [4.28, 8.61, 12.96], [4.18, 8.67, 15.94], [-2.13, 2.15, 16.01], [-5.58, 8.97, 28.91], [-0.0, 17.09, 27.93], [0.89, 2.57, 27.94], [-4.72, 11.55, 26.96], [-6.85, 9.4, 26.01], [-4.29, 8.55, 26.01], [1.3, 3.83, 24.98], [-5.14, 10.27, 24.0], [-6.0, 7.69, 24.0], [0.39, 1.29, 23.05], [-3.45, 11.06, 22.1], [2.6, 3.39, 22.07], [-5.65, 8.99, 21.15], [0.05, 17.14, 20.08], [0.84, 2.56, 20.18], [-4.73, 11.56, 18.87], [-6.86, 9.56, 18.15], [-4.39, 8.6, 18.58], [-0.42, 7.25, 28.91], [-3.44, 6.78, 27.93], [-2.54, 9.44, 27.94], [0.44, 9.83, 26.96], [-1.7, 7.68, 26.01], [0.86, 6.83, 26.01], [-2.14, 10.7, 24.98], [0.01, 8.55, 24.0], [-0.85, 5.97, 24.0], [-2.97, 8.11, 23.03], [1.73, 9.42, 22.07], [-0.82, 10.34, 22.1], [-0.36, 7.27, 21.04], [-3.37, 6.83, 20.26], [-2.42, 9.37, 20.23], [0.47, 9.84, 18.89], [-1.82, 7.77, 18.15], [0.85, 6.78, 18.09], [1.3, 12.41, 28.91], [-1.72, 11.94, 27.93], [-0.83, 14.6, 27.94], [2.15, 14.99, 26.96], [0.02, 12.84, 26.01], [2.58, 11.99, 26.01], [-0.42, 15.86, 24.98], [1.73, 13.7, 24.0], [0.87, 11.13, 24.0], [-1.3, 13.29, 23.03], [-5.14, 5.94, 22.09], [0.88, 15.46, 22.08], [1.38, 12.41, 21.15], [-1.85, 12.03, 20.23], [-0.9, 14.57, 20.26], [2.15, 15.0, 18.85], [0.12, 12.79, 18.58], [2.59, 11.85, 18.15], [6.45, 10.69, 28.91], [3.43, 10.22, 27.93], [-4.26, 4.29, 27.94], [-1.28, 4.68, 26.96], [5.17, 11.12, 26.01], [-0.86, 1.68, 26.01], [-3.85, 5.55, 24.98], [-1.71, 3.4, 24.0], [6.03, 9.41, 24.0], [3.93, 11.52, 23.05], [0.03, 4.28, 22.07], [-2.57, 5.03, 22.07], [6.45, 10.7, 20.96], [3.48, 10.25, 20.17], [4.27, 12.85, 20.08], [-1.56, 4.87, 18.9], [5.1, 10.92, 18.14], [-0.79, 1.89, 18.15], [4.73, 5.54, 28.91], [1.71, 5.07, 27.93], [2.61, 7.73, 27.94], [5.59, 8.12, 26.96], [3.46, 5.97, 26.01], [-2.58, 13.71, 26.01], [3.02, 8.98, 24.98], [5.17, 6.83, 24.0], [-4.28, 12.84, 24.0], [2.16, 6.41, 23.03], [6.9, 7.77, 22.07], [4.3, 8.52, 22.06], [4.68, 5.52, 21.04], [1.76, 5.11, 20.13], [2.55, 7.7, 20.14], [5.87, 7.94, 18.91], [3.46, 6.03, 18.1], [-2.45, 13.63, 18.14]], "largest_force_eV_per_A": 0.033}, "run_times": ["structure search with the learned potential PET-MAD and D3 (154 atoms): 370 s on 16 vCPUs (AMD EPYC).", "r²SCAN+rVV10 relaxation of a slab in our DFT code, 7 runs (64 to 154 atoms): 135 to 1,447 s each on 16 vCPUs (AMD EPYC).", "r²SCAN+rVV10 single point of a slab in our DFT code, 3 runs (154 atoms): 457 to 686 s each on 60 vCPUs (AMD EPYC, Intel Xeon).", "r²SCAN+rVV10 single point of a slab in our DFT code, 4 runs (64 to 90 atoms): 109 to 341 s each on 16 vCPUs (AMD EPYC, Intel Xeon)."]}